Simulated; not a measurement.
{"formula": "Zn4BeS5", "space_group": "I-4m2", "property": "point defect", "of": {"defect": "N on S's site", "site": ["S", "4f", 0, 0.5, 0.042]}, "method": {"name": "HSE06 supercell at one k-point, with the atoms held where r²SCAN left them after a search in PBEsol, and corrected for its size", "program": "VASP 6.6.1, with our DFT code for the band gap and the permittivities, and pydefect 0.10.1 for the correction", "known_error": "Only two deep acceptors' levels were checked, which were 0.06 and 0.13 eV deeper than measured; it binds localised holes less deeply than our study in r²SCAN, by up to 2 eV in the widest gaps."}, "notes": ["Charges from +1 to −1 were calculated, in a supercell of 90 atoms whose images lie 11.2 Å apart. There, at one mean-value k-point, away from Γ, VASP relaxed twelve defect structures with PBEsol, and then, with r²SCAN, the best at each charge that the defect held. A relaxation stops, often at its first step in the second functional, once it is predicted to gain under 4 meV more in the first or 8 meV in the second, and that gain is counted. One that runs out of steps may have up to 50 meV left. The size correction (after Kumagai and Oba) uses a static permittivity of 8.2 to 8.5 by axis. Of three sites it is on the one that is lowest at a charge of −1, by 0.40 and 0.42 eV in PBEsol. Its other charges were started only there, and on another site its levels may differ.", "Only the nearest neighbours are listed, so longer bonds may be left out.", "The remaining notes are on the crystal's structure and ground state.", "The gap in r²SCAN is typically 20 to 30% too narrow, by our tests."], "caution": "Some of these results are doubtful; see the notes after them.", "structure": {"cell": {"a": 3.726, "c": 26.625}, "sites": [["Zn", "4e", 0, 0, 0.1981], ["Zn", "4e", 0, 0, 0.4057], ["Be", "2a", 0, 0, 0], ["S", "2c", 0, 0.5, 0.25], ["S", "4f", 0, 0.5, 0.042], ["S", "4f", 0, 0.5, 0.6462]], "relaxed_in": "r²SCAN", "starting_structure": "a calculated one, made by putting other elements into a structure from the Materials Project or the Crystallography Open Database and relaxing it with the learned potential PET-OMat"}, "values": {"host_band_gap_eV": 3.75, "stable_charges": [1, -1], "further_charges_may_be_stable": true, "transition_levels": [{"charges": "+1/-1", "above_valence_band_eV": 0.23, "below_conduction_band_eV": 3.52}]}, "ground_state": {"method": "r²SCAN", "program": "our DFT code", "energy_above_hull_meV_per_atom": 22, "magnetic_order": "none"}, "notes_on_the_results": {"notes": ["VASP then ran HSE06 on three of the defect's structures and on the perfect cell, with the atoms held. Those are the states that were stable in r²SCAN or might become so, and the hybrid hasn't tested any other charge. The valence-band top is the perfect cell's highest level, moved by r²SCAN's step from its k-point to the true top, and the gap of 3.8 eV is HSE06's by our DFT code.", "As the Fermi level rises through the gap, the defect's charge goes from +1 to −1. (+1/−1) lies 0.23 eV above the valence-band top and 3.52 eV below the conduction-band bottom. It takes more than one electron at once, but there the charge 0 lies 0.09 eV higher by a hydrogen-like estimate, so near that a negative U isn't shown.", "Counting from the valence-band top, the study from r²SCAN's energies, in the same gap, has (+1/0) at 0.10 eV; (0/−1) at 0.20 eV. That study's energy at a charge of 0 isn't plain r²SCAN's, whose self-interaction tends to spread a carrier. The trapped hole's energy is taken from its orbital, as calculated in the same structure without that carrier.", "At a charge of −1, it has 2 Be at 1.67 Å and 2 Zn at 1.99 Å, where S had 2 Be at 2.17 Å and 2 Zn at 2.33 Å. At a charge of +1, it has 2 Be at 1.70 Å, 1 S at 1.83 Å and 1 Zn at 2.13 Å, where S had 2 Be at 2.17 Å and 2 Zn at 2.33 Å (of which 1 Zn is now 3.84 Å away), and lies 1.0 Å off the site, and one Be atom has moved 0.8 Å off its site.", "A charge of 0 came out stable in r²SCAN, and here its energy is only an estimate, so the level that skips it may be false.", "HSE06 often makes so wide a gap too narrow, by a few tenths of an eV or, in the widest, by over 2 eV, so levels may lie further from one edge or both than is given, and one just inside the true gap may be missed."]}, "run_times": {"this_property": ["Our DFT code, r²SCAN single point (10 atoms, 49 k-points): 4 s on 4 vCPUs (Intel Xeon 6975P-C).", "Our DFT code, HSE06 single point with band energies (10 atoms, 25 k-points, bands at 3 k-points): 27 s on 16 vCPUs (AMD EPYC).", "Our DFT code, r²SCAN single point with band energies (10 atoms, 144 k-points, bands at 4 k-points): 11 s on 4 vCPUs (AMD EPYC).", "Our DFT code, r²SCAN DFPT Γ-point phonons, permittivity and Born charges with their ground state (10 atoms, 49 k-points, further k-points of its own for the field's response): 24 s on 16 vCPUs (AMD EPYC).", "pydefect, finite-size charge corrections, 16 runs: 2 to 5 s each on 4 vCPUs (AMD EPYC), summing to 43 s.", "Its runs, timed or not, include those on the perfect crystal, and the semilocal search for the defect's structures."]}}